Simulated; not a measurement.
{"material": "amorphous SiO₂/largely crystalline HfO₂ with an oxide layer of 50% La and 50% U", "family": "dipole layers between amorphous silica and largely crystalline hafnia", "design": {"dopant": "U", "codopant": "La", "share": 50}, "added_cations_1e14_per_cm2": {"La": 3.63, "U": 3.63}, "method": "Learned potentials made this structure. NEP89 quenched the two films, and PET-MAD relaxed them, and then, with every mass set to 25 u, melted the middle of the stack at 5000 K, held it at 3200 K for 4.5 ps, cooled it to 1400 K in 9 ps and then to 100 K, and relaxed it. r²SCAN at 500 eV (PAW, Γ point, dipole correction) then relaxed it for up to 12 steps, towards 0.12 eV/Å. Atoms tagged 0 stayed where the potentials put them, and those tagged 2 moved as one body. The undoped stacks' and crystalline oxides' values were calculated beforehand in the DFT code, with the same PAW files. A threshold shift is the vacuum step of a blank, which is the same stack with a layer of HfO₂, less this stack's.", "check_against_measurements": "This method missed its check: for six elements, differences between mean shifts were 0.32 V off, where 0.25 was allowed and predicting no change gives 0.44. That supports a large change's direction, and not its size. The other quantities are unchecked. No measured shift was compared for U.", "limits": "There is no silicon channel, gate metal or fixed charge, and the layer was put at the interface by hand. The potentials have no explicit long-range electrostatics. PET-MAD's energies favour large dipoles more than r²SCAN's do, so it probably exaggerates differences between layers. The slab's free faces can set its gap. The melt's height is fixed by an assumed volume for each oxide, which the added thickness mostly repeats.", "note": "This is one small glass. Its step scatters from glass to glass by 0.6 to 1.2 V, depending on the layer, so only the mean of many is a prediction. A state's shares are as the DFT code divides it among the atoms, and another division would give other shares.", "zero_of_the_shifts": "The blank only adds HfO₂ to HfO₂, which should shift nothing, yet its vacuum step lies 0.26 ± 0.05 V from that of the stack with no layer, for an unknown cause. So the zero of these shifts is unsure by about that much, and those from the blank were mostly more negative than the measured ones.", "threshold_shift_of_all_cells_V": {"mean": -0.339, "standard_error": 0.064, "cells": 125, "mean_from_the_stack_with_no_layer": -0.081}, "r2SCAN": {"vacuum_step_hafnia_less_silica_eV": -0.647, "slab_gap_eV": 1.406, "highest_filled_state_shares": {"O": 0.95, "Si": 0.0, "Hf": 0.04, "La": 0.0, "U": 0.0}, "lowest_empty_state_shares": {"O": 0.13, "Si": 0.0, "Hf": 0.0, "La": 0.0, "U": 0.86}, "threshold_shift_V": -0.742, "largest_force_left_eV_per_angstrom": 0.281, "dopants": {"La": {"effective_coordination_number": 4.51, "oxygen_bond_angstrom": 2.358, "share_of_its_oxygens_on_Si": 0.48, "share_of_its_oxygens_on_Hf": 0.48}, "U": {"effective_coordination_number": 5.56, "oxygen_bond_angstrom": 2.086, "share_of_its_oxygens_on_Si": 0.33, "share_of_its_oxygens_on_Hf": 0.52}}, "Si_O_Si_bridges": 41, "oxygens_on_one_Si": 14, "O_O_bonds": 0}, "structure_from_the_learned_potentials": {"cell_angstrom": [10.5, 10.5, 30.0], "elements": "O O O Si O O Si Si O O O O O O Si O O Si Si O O O Si O O Si Si Si Si O O O Si Si O O O O O O O O O Si O Si O O O O O O Si Si Si O Si O Si O Si O O Si O Si Si O O O O O O O Hf O O O Hf O O O Hf O O O O Hf Hf Hf O Hf Hf Hf O Hf Hf O Hf O Hf Hf O O O Hf Hf O O O O O Hf O O O Hf O O O Hf Hf O Hf O Hf Hf O O O O O O O O O Hf O O O O O O O O La O O O O U U O O O La O U O O O O O O O O La O U La", "tags": "00101011101100111000011000001111010101111000110011001100011111110000110021212221121112122211212111211121221221111212221222212111111222112222121211111111111111111111111111", "positions_angstrom": [[1.993, 1.491, 8.949], [4.124, 2.274, 7.552], [1.574, 5.534, 13.507], [9.264, 4.665, 6.028], [8.908, 8.832, 9.998], [5.684, 2.677, 5.521], [4.662, 9.984, 9.579], [3.125, 3.178, 11.448], [8.172, 0.68, 10.413], [8.797, 4.752, 7.583], [7.019, 6.075, 14.534], [0.725, 5.76, 9.745], [2.145, 7.383, 8.012], [10.11, 0.345, 8.705], [7.13, 5.512, 10.946], [0.682, 7.829, 14.45], [3.516, 3.41, 9.867], [0.971, 0.713, 7.942], [4.201, 2.12, 5.947], [4.209, 0.537, 5.584], [8.827, 8.846, 6.038], [1.444, 10.314, 19.114], [8.735, 10.235, 9.265], [0.707, 1.694, 6.659], [6.186, 9.282, 6.017], [2.077, 8.446, 6.78], [9.853, 7.606, 6.348], [4.667, 9.713, 6.405], [5.359, 1.195, 11.664], [8.459, 6.462, 10.756], [7.647, 4.672, 12.267], [6.876, 4.774, 9.49], [0.854, 7.152, 8.977], [7.993, 4.965, 13.894], [7.365, 2.613, 7.652], [4.034, 1.997, 12.088], [4.688, 10.034, 7.994], [5.376, 5.355, 16.92], [9.3, 2.364, 12.253], [1.093, 8.301, 10.123], [5.518, 8.768, 10.218], [10.065, 7.369, 7.974], [2.804, 2.816, 5.374], [7.881, 3.848, 8.569], [3.155, 9.892, 10.188], [8.2, 2.107, 11.139], [1.689, 9.894, 7.384], [1.978, 3.761, 7.65], [9.558, 5.622, 13.755], [5.816, 6.304, 11.38], [3.549, 8.567, 6.104], [7.71, 10.076, 8.041], [0.347, 8.995, 13.257], [3.205, 5.171, 13.696], [2.926, 2.761, 8.519], [8.186, 3.61, 5.355], [1.425, 3.113, 6.265], [3.586, 4.472, 12.304], [2.306, 8.821, 11.045], [1.699, 9.389, 12.439], [8.674, 7.982, 11.324], [7.399, 8.397, 12.226], [6.713, 2.098, 11.864], [0.412, 6.165, 14.48], [9.304, 6.249, 5.611], [7.235, 2.443, 6.029], [7.643, 9.903, 6.43], [7.726, 0.898, 5.739], [8.66, 3.168, 9.892], [3.36, 4.437, 15.121], [0.268, 4.088, 5.695], [0.856, 7.983, 5.796], [8.26, 4.904, 24.592], [1.679, 8.402, 20.753], [1.716, 3.151, 24.216], [2.605, 1.737, 15.198], [8.258, 1.405, 24.588], [0.244, 10.153, 22.831], [9.63, 8.402, 23.118], [4.194, 6.715, 19.027], [6.947, 9.87, 18.815], [0.242, 3.154, 22.829], [3.052, 3.034, 16.533], [1.522, 7.189, 18.519], [9.32, 4.815, 20.925], [2.967, 10.159, 22.633], [9.347, 10.164, 19.037], [1.716, 10.152, 24.219], [1.716, 6.651, 24.212], [6.967, 6.652, 24.22], [3.765, 1.458, 20.875], [2.889, 3.336, 20.467], [4.382, 8.404, 23.115], [5.586, 8.255, 19.224], [3.01, 8.404, 24.585], [5.821, 1.202, 18.467], [5.424, 4.917, 19.112], [0.611, 5.933, 16.051], [6.963, 3.152, 24.217], [6.773, 1.302, 20.435], [7.967, 3.08, 20.448], [8.018, 6.507, 20.548], [0.568, 1.403, 24.645], [6.818, 4.778, 20.687], [3.011, 4.902, 24.583], [9.63, 1.402, 23.117], [8.015, 10.192, 20.611], [5.819, 8.406, 24.645], [5.492, 3.151, 22.827], [1.195, 2.986, 17.374], [9.22, 3.006, 18.783], [4.207, 8.422, 20.954], [0.126, 8.517, 19.412], [2.969, 6.654, 22.629], [8.143, 3.599, 14.672], [5.495, 6.654, 22.83], [4.378, 1.402, 23.117], [0.569, 4.905, 24.642], [6.724, 6.529, 18.968], [8.218, 10.153, 22.634], [6.966, 10.152, 24.217], [9.628, 4.903, 23.118], [8.261, 8.402, 24.59], [3.028, 10.084, 20.428], [0.57, 8.4, 24.643], [2.794, 6.717, 20.443], [1.472, 7.887, 16.597], [6.41, 3.133, 18.79], [6.99, 0.804, 16.834], [9.277, 1.392, 21.013], [4.189, 4.914, 20.954], [8.217, 6.652, 22.634], [0.245, 6.652, 22.823], [5.818, 4.902, 24.642], [9.745, 0.912, 16.835], [1.673, 5.041, 20.338], [4.381, 4.902, 23.113], [5.816, 1.402, 24.643], [2.964, 3.148, 22.63], [3.009, 1.404, 24.593], [4.399, 1.627, 17.094], [8.214, 3.156, 22.633], [9.43, 8.506, 21.052], [5.497, 10.154, 22.824], [5.38, 8.467, 14.42], [0.143, 4.994, 18.615], [1.91, 9.737, 16.378], [5.294, 0.886, 10.074], [4.237, 6.404, 13.779], [6.202, 8.256, 17.054], [5.347, 8.147, 12.217], [5.308, 6.836, 15.674], [3.447, 7.557, 16.211], [3.407, 7.752, 11.599], [1.555, 2.996, 11.59], [3.762, 10.415, 15.475], [9.954, 8.031, 12.291], [0.156, 1.467, 18.499], [6.901, 8.346, 20.768], [5.27, 10.31, 12.529], [8.137, 9.597, 15.177], [9.972, 8.508, 17.214], [9.432, 6.836, 19.152], [4.421, 10.053, 18.948], [3.661, 3.72, 18.654], [10.232, 10.32, 13.802], [8.943, 1.492, 14.494], [1.176, 2.33, 19.939], [8.157, 9.6, 17.025], [10.488, 4.501, 11.437]]}, "structure_after_r2SCAN": {"cell_angstrom": [10.5, 10.5, 30.0], "elements": "O O O Si O O Si Si O O O O O O Si O O Si Si O O O Si O O Si Si Si Si O O O Si Si O O O O O O O O O Si O Si O O O O O O Si Si Si O Si O Si O Si O O Si O Si Si O O O O O O O Hf O O O Hf O O O Hf O O O O Hf Hf Hf O Hf Hf Hf O Hf Hf O Hf O Hf Hf O O O Hf Hf O O O O O Hf O O O Hf O O O Hf Hf O Hf O Hf Hf O O O O O O O O O Hf O O O O O O O O La O O O O U U O O O La O U O O O O O O O O La O U La", "tags": "00101011101100111000011000001111010101111000110011001100011111110000110021212221121112122211212111211121221221111212221222212111111222112222121211111111111111111111111111", "positions_angstrom": [[1.993, 1.491, 8.949], [4.124, 2.274, 7.552], [1.516, 5.603, 13.427], [9.264, 4.665, 6.028], [8.857, 8.831, 9.953], [5.684, 2.677, 5.521], [4.645, 10.051, 9.57], [3.096, 3.251, 11.424], [8.169, 0.692, 10.425], [8.797, 4.752, 7.583], [6.91, 6.189, 14.404], [0.752, 5.761, 9.738], [2.145, 7.383, 8.012], [10.11, 0.345, 8.705], [7.119, 5.55, 10.917], [0.661, 7.91, 14.335], [3.526, 3.421, 9.858], [0.971, 0.713, 7.942], [4.201, 2.12, 5.947], [4.209, 0.537, 5.584], [8.827, 8.846, 6.038], [1.272, 10.492, 18.822], [8.727, 10.254, 9.26], [0.707, 1.694, 6.659], [6.186, 9.282, 6.017], [2.077, 8.446, 6.78], [9.853, 7.606, 6.348], [4.667, 9.713, 6.405], [5.331, 1.294, 11.612], [8.469, 6.485, 10.771], [7.601, 4.698, 12.242], [6.886, 4.792, 9.476], [0.854, 7.152, 8.977], [7.943, 5.088, 13.839], [7.365, 2.613, 7.652], [4.015, 2.093, 12.145], [4.688, 10.034, 7.994], [5.363, 5.422, 16.825], [9.281, 2.43, 12.226], [1.064, 8.331, 10.097], [5.541, 8.885, 10.252], [10.065, 7.369, 7.974], [2.804, 2.816, 5.374], [7.881, 3.848, 8.569], [3.131, 9.943, 10.137], [8.186, 2.133, 11.119], [1.689, 9.894, 7.384], [1.978, 3.761, 7.65], [9.49, 5.785, 13.651], [5.813, 6.365, 11.315], [3.549, 8.567, 6.104], [7.71, 10.076, 8.041], [0.371, 9.099, 13.175], [3.157, 5.296, 13.597], [2.926, 2.761, 8.519], [8.186, 3.61, 5.355], [1.425, 3.113, 6.265], [3.554, 4.573, 12.228], [2.304, 8.848, 10.974], [1.762, 9.461, 12.39], [8.643, 8.025, 11.302], [7.377, 8.417, 12.227], [6.677, 2.194, 11.781], [0.358, 6.268, 14.377], [9.304, 6.249, 5.611], [7.235, 2.443, 6.029], [7.643, 9.903, 6.43], [7.726, 0.898, 5.739], [8.672, 3.171, 9.87], [3.393, 4.581, 15.017], [0.268, 4.088, 5.695], [0.856, 7.983, 5.796], [8.068, 5.146, 24.372], [1.482, 8.641, 20.566], [1.524, 3.393, 23.996], [2.038, 2.165, 15.111], [8.066, 1.646, 24.368], [0.052, 10.394, 22.611], [9.439, 8.643, 22.897], [4.014, 6.908, 18.83], [6.735, 10.068, 18.551], [0.05, 3.395, 22.609], [2.898, 3.258, 16.478], [1.379, 7.397, 18.363], [9.138, 5.107, 20.676], [2.775, 10.401, 22.413], [9.12, 10.307, 18.858], [1.525, 10.394, 23.998], [1.525, 6.892, 23.992], [6.775, 6.893, 24.0], [3.673, 1.682, 20.706], [2.728, 3.527, 20.289], [4.191, 8.646, 22.894], [5.358, 8.491, 19.022], [2.819, 8.646, 24.364], [5.643, 1.455, 18.156], [5.28, 5.13, 18.967], [0.544, 6.051, 15.948], [6.771, 3.393, 23.997], [6.589, 1.514, 20.172], [7.745, 3.309, 20.248], [7.862, 6.776, 20.338], [0.376, 1.645, 24.424], [6.637, 5.009, 20.52], [2.819, 5.143, 24.363], [9.438, 1.644, 22.897], [7.759, 10.387, 20.403], [5.628, 8.648, 24.425], [5.301, 3.393, 22.606], [1.11, 3.184, 17.557], [9.096, 3.246, 18.649], [3.99, 8.67, 20.704], [-0.036, 8.715, 19.209], [2.777, 6.895, 22.408], [8.188, 3.788, 14.701], [5.303, 6.896, 22.61], [4.186, 1.643, 22.897], [0.378, 5.147, 24.422], [6.526, 6.785, 18.824], [8.026, 10.394, 22.413], [6.774, 10.394, 23.997], [9.437, 5.144, 22.897], [8.069, 8.644, 24.37], [2.845, 10.352, 20.226], [0.378, 8.641, 24.423], [2.589, 6.925, 20.222], [1.429, 8.076, 16.409], [6.304, 3.356, 18.584], [6.996, 1.099, 16.688], [9.103, 1.606, 20.729], [3.992, 5.135, 20.748], [8.025, 6.894, 22.414], [0.053, 6.893, 22.603], [5.626, 5.144, 24.421], [9.713, 1.108, 16.837], [1.516, 5.202, 20.028], [4.19, 5.144, 22.892], [5.625, 1.643, 24.423], [2.772, 3.39, 22.41], [2.817, 1.646, 24.372], [4.29, 1.839, 16.615], [8.023, 3.398, 22.413], [9.209, 8.684, 20.83], [5.305, 10.395, 22.604], [5.277, 8.602, 14.242], [-0.088, 5.26, 18.359], [2.202, 9.711, 15.825], [5.21, 0.994, 10.03], [4.146, 6.567, 13.638], [6.047, 8.387, 16.832], [5.314, 8.187, 12.221], [5.19, 6.911, 15.601], [3.305, 7.276, 16.163], [3.393, 7.764, 11.467], [1.542, 3.019, 11.595], [3.425, 11.031, 14.612], [9.948, 8.178, 12.219], [-0.032, 1.682, 18.611], [6.657, 8.615, 20.577], [5.181, 10.435, 12.484], [8.122, 9.93, 15.04], [10.005, 8.82, 16.97], [9.188, 7.14, 18.842], [4.254, 10.353, 18.757], [3.623, 3.783, 18.491], [10.35, 10.445, 13.749], [9.308, 1.766, 14.562], [1.094, 2.279, 20.107], [8.071, 9.84, 16.878], [10.446, 4.528, 11.404]]}, "run_times": ["melt and quench of 2 cells with the learned potential PET-MAD, 64 runs (170 atoms): 2,102 to 7,234 s each on 4 vCPUs (AMD EPYC, Intel Xeon).", "r²SCAN relaxation, 128 runs (170 atoms): 391 to 4,549 s each on 16 vCPUs (AMD EPYC, Intel Xeon).", "HSE06 single point, 4 runs (170 atoms): 601 to 2,364 s each on 16 vCPUs (AMD EPYC, Intel Xeon)."]}